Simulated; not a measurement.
{"formula": "Cs2Ag2NpTe4", "space_group": "C2/m", "property": "effective masses", "method": {"name": "r²SCAN+rVV10 without spin–orbit coupling or phonons, as the bare bands' conductivity masses, averaged over each edge's carriers at 300 K", "program": "The DFT code and BoltzTraP2 26.3.1", "known_error": "We have no test on magnets or on bands as narrow as its electrons', whose masses depend strongly on the functional, and whose real carriers often hop as small polarons."}, "notes": ["A carrier's mass is the harmonic mean over directions.", "The distance to the next band is the least at one k-point, among the states within 0.1 eV of the edge.", "The masses are averaged over magnetic domains.", "The moments are held in their order, which a real crystal may have lost at 300 K. Another order, even of nearly the same energy, can halve or double a heavy mass.", "Values are capped at 50 mₑ. A heavier mass is only rough, and the interpolation's noise can make it far too light.", "In reality an actinide's 5f bands are much changed by spin–orbit coupling and by correlation, which are left out, so the figures for any edge that is made of them are only a rough guide.", "The remaining notes are on the crystal's structure and ground state.", "A partly filled 5f shell has several states in r²SCAN, and a calculation can end in one that is up to 0.1 eV per atom above the lowest, with another gap and another ranking of the magnetic orders.", "The ground state's moments on neptunium are the spins alone, without the orbital moments that spin–orbit coupling brings. The real moments on neptunium, and their order, may be quite different, or they may vanish.", "r²SCAN+rVV10 can choose the wrong magnetic order, or give one to a crystal that really has none."], "caution": "Some of these results are doubtful; see the notes after them.", "structure": {"cell": {"a": 16.447, "b": 4.526, "c": 8.935, "beta": 108.75}, "sites": [["Cs", "4i", 0.1341, 0, 0.5678], ["Ag", "4i", 0.3165, 0, 0.0158], ["Np", "2a", 0, 0, 0], ["Te", "4i", 0.1921, 0, 0.1813], ["Te", "4i", 0.4852, 0, 0.2277]], "relaxed_in": "r²SCAN+rVV10", "starting_structure": "a calculated one from the Alexandria database"}, "values": {"electron_mass_mₑ": 3.7, "electron_masses_by_direction_mₑ": {"at 3° from a": 2.1, "along b": 4.4, "at 3° from the normal to the ab plane": 8.8}, "electron_density_of_states_mass_mₑ": 4.1, "effective_density_of_conduction_states_at_300_K_per_cm3": 2.1e+20, "distance_to_the_next_conduction_band_of_its_spin_eV": 0.0, "hole_mass_mₑ": 1.0, "hole_masses_by_direction_mₑ": {"along b": 0.38, "along a": 4.1, "normal to the ab plane": "over 50"}, "hole_density_of_states_mass_mₑ": 3.0, "effective_density_of_valence_states_at_300_K_per_cm3": 1.3e+20, "distance_to_the_next_valence_band_of_its_spin_eV": 0.34}, "ground_state": {"method": "r²SCAN+rVV10", "program": "dft", "energy_above_hull_meV_per_atom": 0, "magnetic_order": "antiferromagnetic"}, "notes_on_the_results": {"notes": ["Holes: 0.38 mₑ along b, 4.06 along a and 420 normal to the ab plane, with a harmonic mean of 1.04. Their density-of-states mass, with all bands and valleys, is 2.98 mₑ. At the edge's own wavevector, the next band of its spin lies 0.52 eV lower. Among the states within 0.1 eV of the edge, that vertical distance falls to about 0.34 eV.", "The gap of these bands, 0.40 eV, is well under HSE06's, 0.70, so their edges may be other states than the real ones, or have other shapes.", "The magnetic cell is twice as large as the crystal's primitive cell. That folds the bands, so the next band can be the same one, brought from another wavevector.", "The remaining notes are on the crystal's structure and ground state.", "The ground state's band edges weren't searched for again with spin–orbit coupling, so its gap with that may be too wide.", "In r²SCAN+rVV10, a gap as narrow as this crystal's is often half the real one, or less."]}, "run_times": {"this_property": ["r²SCAN+rVV10 single point with band energies, 6 runs (18 atoms, 64 k-points, spin-polarised): from 8.2 min (bands at 50 k-points) to 20 min (bands at 291 k-points) on 32 vCPUs (Intel Xeon), summing to 79 min.", "BoltzTraP2, band interpolation and Boltzmann transport (18 atoms, 10 bands, 614 irreducible k-points): 34 s on 4 vCPUs (AMD EPYC).", "Together these used 42 vCPU-hours."]}}